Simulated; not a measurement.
{"formula": "La4NiO8", "space_group": "Cmmm", "property": "Bader charges", "method": {"name": "r²SCAN+U (U = 2.4 eV on Ni), with Bader's analysis of the density", "program": "our DFT code", "known_error": "In our tests on over 100 crystals, our DFT code's and VASP's mean charges of an element differed by 0.01 e in the median, and by about 0.3 e at most, in perchlorates, where our DFT code's match a calculation with all the electrons."}, "notes": ["Sites are numbered by element in the order of the structure's list, and are given only where an element's atoms differ by 0.05 e or more.", "A Bader charge is not an oxidation state: in a salt it's usually smaller, and in an alloy it also counts how the atoms share the space.", "Our own script averages the atoms' charges, and gives any maximum of the density on a bond between two like atoms of a non-metal or metalloid to those atoms.", "The remaining notes are on the crystal's structure and ground state.", "In a compound of low-spin Fe, Co or Ni without moments, the gap in r²SCAN+U can be too wide as well as too narrow."], "structure": {"cell": {"a": 5.307, "b": 12.716, "c": 5.315}, "sites": [["La", "4i", 0, 0.3674, 0], ["La", "4j", 0, 0.1336, 0.5], ["Ni", "2a", 0, 0, 0], ["O", "4i", 0, 0.157, 0], ["O", "4j", 0, 0.3123, 0.5], ["O", "8o", 0.2484, 0, 0.2373]], "relaxed_in": "r²SCAN+U (U = 2.4 eV on Ni)", "starting_structure": "a calculated one from the Alexandria database"}, "values": {"mean_charges_e": {"La": 2.11, "Ni": 1.44, "O": -1.24}, "charges_of_unlike_sites_e": {"O1": -1.27, "O2": -1.37, "O3": -1.15}, "mean_basin_volumes_Å3": {"La": 17.8, "Ni": 6.5, "O": 12.7}}, "ground_state": {"method": "r²SCAN+U", "program": "our DFT code", "energy_above_hull_meV_per_atom": 81, "magnetic_order": "none"}, "run_times": {"this_property": ["Our DFT code, r²SCAN+U single point with Bader charges (13 atoms, 200 k-points): 29 s on 4 vCPUs (AMD EPYC)."]}}